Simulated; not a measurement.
{"formula": "ZrSn2", "space_group": "Fddd", "property": "electric field gradients and quadrupole couplings", "method": {"name": "r²SCAN", "program": "dft", "known_error": "In our tests on 74 crystals, 83 quadrupole couplings of various elements lay typically 10% from the measured ones, and within 25% four times in five, though small ones can be far off."}, "notes": ["The gradients are for atoms at rest. Vzz is the tensor's principal value of largest size. A coupling is the size of eQVzz/h, for the isotope's tabulated quadrupole moment Q (Stone, IAEA, INDC(NDS)-0833, 2021).", "Spin–orbit coupling is left out, which can move the gradients at and beside Sn. In our tests it moved some heavy elements' by next to nothing, and Bi's in Bi₂Se₃ by over half."], "caution": "Some of these results are doubtful; see the notes after them.", "values": {"sites": {"Zr": {"Vzz_1e21_V_per_m2": -2.32, "asymmetry": 0.1, "Vzz_axis": "along c", "isotope": "91Zr", "quadrupole_coupling_size_MHz": 9.87, "highest_NQR_line_MHz": 2.96}, "Sn": {"Vzz_1e21_V_per_m2": -15.6, "asymmetry": 0.57}}}, "structure": {"origin_choice": 2, "cell": {"a": 5.686, "b": 9.666, "c": 9.954}, "sites": [["Zr", "8a", 0.125, 0.125, 0.125], ["Sn", "16f", 0.125, 0.456, 0.125]], "relaxed_in": "r²SCAN", "starting_structure": "a calculated one from the Materials Project"}, "ground_state": {"method": "r²SCAN", "program": "dft", "energy_above_hull_meV_per_atom": 0, "magnetic_order": "none"}, "notes_on_the_results": {"notes": ["At Sn, a coarser mesh of k-points may change the gradient by up to a quarter, or by 0.04 × 10²¹ V/m² where it is small.", "The remaining notes are on the crystal's structure and ground state.", "Learned potentials relaxed some other structures of this formula and put them higher, and DFT didn't calculate them, so one may still be lower."]}, "run_times": {"this_property": ["r²SCAN single point with electric field gradients (6 atoms, 2,880 k-points): 7 s on 16 vCPUs (AMD EPYC).", "r²SCAN single point with electric field gradients (6 atoms, 1,372 k-points): 14 s on 4 vCPUs (AMD EPYC).", "Together these used 2.8 vCPU-minutes."]}}